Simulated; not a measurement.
{"material": "amorphous Sb₃₀Ge₁₇Te₃₄Se₁₉", "nominal_atomic_percent": {"Ge": 17.0, "Sb": 30.0, "Se": 19.0, "Te": 34.0}, "how_its_cells_were_made": "A learned potential (a NEP) cooled 6 melts of about 100 atoms (starting temperature 1200 K) at 0.7 to 2.1 K/ps, under 0.3 GPa, and another, PET-MAD, annealed them. VASP, in r²SCAN+rVV10 without spin, then relaxed each glass's atoms and volume at 0 K. The melts were cooled under a load, which was chosen to bring six trial glasses near their measured densities. So fast a quench leaves more disorder than a real glass has, and the composition may really crystallise or unmix.", "cells": 6, "density": {"method": "The volume that VASP's r²SCAN+rVV10 gave after the learned potential's quench.", "known_error": "It was about 4% under the measured density in 32 chalcogenide glasses and films.", "g_per_cm3": 5.55}, "thermal_conductivity": {"method": "Calculated by the harmonic theory of Allen and Feldman, in r²SCAN+rVV10 without spin, by our plane-wave PAW DFT code. That relaxed each cell's atoms again at its volume, to 0.003 eV/Å, and found its force constants by perturbation theory, at 300 eV and Γ. They were interpolated to 4×4×4 wavevectors, with the long-ranged forces of the Born charges. Those forces are left out in cells 2 and 3, where the filled and empty levels at that k-point, which may be a defect's, lie within 0.5 eV, and the levels there are smeared by 0.05 eV. A mode's diffusivity sums its couplings to the others by the heat flux, and we gave that sum's delta function a Gaussian's standard deviation of 0.3 to 0.31 meV, which is four spacings of the lower half of the modes. The modes have Bose–Einstein statistics, and the structure is frozen at every temperature. Anharmonicity, the long free paths of sound waves, any electrons' heat and a film's interfaces are left out.", "known_error": "It usually reads low, and it failed its check on changes. For about 35 chalcogenide glasses and films at room temperature, it gave a median of about 0.75 of the measured value, and 0.6 to 1.15 for eight in ten. Most bulk selenides read about 0.7, as did Ge₂Sb₂Te₅, the best-measured film, while one laboratory's films and two Te-rich glasses mostly read high. It followed the changes among bulk Ge–Ga–Se glasses, but among like tellurides it did worse than assuming none. Other temperatures are unchecked, and many such glasses soften or crystallise below 600 K.", "numerical_tests": "In tests on about ten chalcogenide cells, another k-point moved the value at 300 K by up to 4%, and the recommended 500 eV by about 1% at most. Leaving out the Born charges' forces lowered it by 2 to 6%. VASP's force constants, with our own sum, gave 7% more in one cell. Twice the atoms moved GeSe₂'s by −1 ± 3%.", "cautions": ["Some of these results are doubtful; see the notes after them."], "at_300_k_w_per_m_k": 0.165, "its_standard_error_over_the_cells": 0.003, "by_cell_at_300_k_w_per_m_k": {"1": 0.17, "2": 0.167, "3": 0.161, "4": 0.154, "5": 0.159, "6": 0.176}, "thermal_diffusivity_at_300_k_mm2_per_s": 0.131, "by_temperature_w_per_m_k": {"100 K": 0.153, "150 K": 0.16, "200 K": 0.163, "250 K": 0.164, "300 K": 0.165, "400 K": 0.165, "500 K": 0.166, "600 K": 0.166}, "notes_on_the_results": {"cautions": ["In cells 1, 2 and 6, some interpolated modes away from Γ are imaginary, and are left out."]}}, "minimum_thermal_conductivity": {"method": "Cahill and Pohl's formula, for comparison, with the speeds of sound from Voigt's averages of VASP's r²SCAN+rVV10 elastic constants. For those a learned potential proposed how the ions follow a strain.", "known_error": "It reads high. For about 35 chalcogenides, the value at 300 K was a median 1.3 times the measured one, and 1.1 to 2.1 for eight in ten. Such cells' Young's moduli average about 14% under the measured ones, so the speeds are probably a little low.", "longitudinal_and_transverse_speeds_km_per_s": [2.33, 1.26], "at_300_k_w_per_m_k": 0.26, "at_high_temperature_w_per_m_k": 0.27}, "thermodynamics": {"method": "Our harmonic sums over the same r²SCAN+rVV10 modes of our DFT code, at constant volume.", "known_error": "They weren't checked against measurements. They leave out anharmonicity, expansion, the glass transition and the configurational entropy.", "heat_capacity_j_per_g_k": {"100 K": 0.186, "150 K": 0.209, "200 K": 0.218, "250 K": 0.223, "300 K": 0.226, "400 K": 0.229, "500 K": 0.23, "600 K": 0.231}, "vibrational_entropy_at_300_k_j_per_k_and_mole_of_atoms": 47.0, "zero_point_energy_mev_per_atom": 19.9}, "vibrations": {"method": "Our sums over the same harmonic r²SCAN+rVV10 modes and Allen–Feldman diffusivities of our DFT code, with the cells pooled. A participation ratio is 1 where all atoms share a mode's energy equally.", "known_error": "They weren't checked against measurements. In four cells of various glasses, VASP's wavenumbers agreed within about 5 cm⁻¹ (root mean square). So small a cell describes the lowest band poorly, and overstates a localised mode's participation ratio.", "columns": ["per cent of the modes", "their mean diffusivity in mm²/s", "per cent of the conductivity at 300 K", "their mean participation ratio at Γ", "per cent of the infrared intensity at Γ, by the Born charges of cells 1, 4, 5 and 6"], "by_wavenumber_per_cm": {"0 to 20": [2.9, 0.522, 12.0, 0.4, 0.9], "20 to 40": [10.6, 0.292, 24.2, 0.48, 3.5], "40 to 60": [14.5, 0.201, 22.8, 0.49, 7.4], "60 to 80": [14.5, 0.151, 17.0, 0.47, 10.6], "80 to 100": [10.9, 0.107, 9.0, 0.36, 11.4], "100 to 120": [7.3, 0.074, 4.2, 0.24, 12.9], "120 to 140": [7.7, 0.062, 3.6, 0.22, 14.8], "140 to 160": [9.7, 0.054, 4.0, 0.23, 11.8], "160 to 180": [7.4, 0.037, 2.0, 0.16, 8.7], "180 to 200": [5.2, 0.02, 0.8, 0.09, 6.5], "200 to 220": [4.4, 0.011, 0.3, 0.05, 5.1], "220 to 240": [1.9, 0.004, 0.0, 0.04, 2.4], "240 to 260": [1.3, 0.004, 0.0, 0.03, 2.2], "260 to 280": [1.3, 0.005, 0.0, 0.03, 1.4], "280 to 300": [0.4, 0.003, 0.0, 0.03, 0.5]}}, "dielectric_response": {"method": "Perturbation theory in r²SCAN+rVV10 by our DFT code, on one shifted k-point, with the ions' part from the harmonic modes at Γ. One soft mode can dominate that part in a cell, so these are medians over cells 1, 4, 5 and 6.", "known_error": "These weren't checked against measurements, and defect levels in a quenched cell's gap can inflate them. In 99 chalcogenide cells the electronic constant was a median 6% above that of a method in VASP, and the static one 9%. In cells 1, 4, 5 and 6, the program warned that the k-points may be too few for this response.", "electronic_dielectric_constant": 17.7, "static_dielectric_constant": 45.1, "mean_born_charges_e": {"Ge": 2.37, "Sb": 2.88, "Se": -2.53, "Te": -2.3}}, "notes_on_the_results": {"remarks": ["1 of the 6 melts showed Bragg peaks at first, and ended amorphous only when cooled again, faster."]}, "run_times": ["r²SCAN+rVV10 relaxation, perturbation theory with a field and Allen–Feldman sums in our DFT code, 4 runs (100 atoms): 1,062 to 2,681 s each on 16 vCPUs (AMD EPYC).", "r²SCAN+rVV10 relaxation, perturbation theory and Allen–Feldman sums in our DFT code, 2 runs (100 atoms): 1,060 to 2,490 s each on 16 vCPUs (AMD EPYC)."]}